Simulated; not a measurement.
{"formula": "Cr2Mn2Fe2GeSi", "space_group": "P-4m2", "property": "magnetic ground state among collinear orders", "method": {"name": "r²SCAN", "program": "dft", "known_error": "On metals of V to Ni other than oxides and halides in our tests, it told rightly whether a magnet has a net moment or is an antiferromagnet in 82 of 96, made strong magnets' net moments 14% too large on average, and gave moments to 13 of 22 that have no magnetic order. Its competing phases and elements may have used any of our builds. Put on one zero, their energies agreed within 0.13 meV per atom in nine of ten, but about one magnetic run in fifty ended in another state."}, "notes": ["The moments are spins alone, and a site's is that within a sphere whose radius is about 0.4 of its atom's shortest bond.", "A label such as Cr1 counts that element's sites, in the structure's order.", "Moments that are too large can reverse the polarisation's sign, as they do in iron.", "r²SCAN puts the magnetic metals Cr, Fe and Co too low in energy beside many of their compounds, so one that has been made can seem unstable, most of all where that element is among its competing phases.", "In our tests r²SCAN made most magnetic metals' net moments too large, a few by over half. A weak moment can be several times too large, and even a large one may not be real."], "caution": "Some of these results are doubtful; see the notes after them.", "structure": {"cell": {"a": 3.733, "c": 7.456}, "sites": [["Cr", "1a", 0, 0, 0], ["Cr", "1c", 0.5, 0.5, 0.5], ["Mn", "2g", 0, 0.5, 0.2562], ["Fe", "2g", 0, 0.5, 0.7408], ["Ge", "1b", 0.5, 0.5, 0], ["Si", "1d", 0, 0, 0.5]], "relaxed_in": "r²SCAN", "starting_structure": "a calculated one from the Open Quantum Materials Database"}, "values": {"magnetic_order": "ferrimagnetic", "kind_of_order_is_decided_in_this_method": true, "net_moment_μB_per_formula_unit": 5.38, "magnetisation_T": 0.6, "site_moments_μB": {"Cr1": -3.02, "Cr2": -2.87, "Mn": 3.32, "Fe": 2.61}, "spin_polarisation_at_fermi_level_percent": -55, "list_of_orders": [{"order": "the ground state's order (spins opposed in all of the Cr2–Fe pairs at 2.59 Å, all of the Cr2–Mn pairs at 2.61 Å and all of the Cr1–Mn pairs at 2.67 Å)", "energy_meV_per_magnetic_atom": -125}, {"order": "spins opposed in all of the Cr2–Fe pairs at 2.59 Å, all of the Cr2–Mn pairs at 2.61 Å and none of the Cr1–Mn pairs at 2.67 Å", "energy_meV_per_magnetic_atom": 0}, {"order": "Cr and Fe opposed to Mn (spins opposed in none of the Cr2–Fe pairs at 2.59 Å, all of the Cr2–Mn pairs at 2.61 Å and all of the Cr1–Mn pairs at 2.67 Å) (2.0 μB on Fe)", "energy_meV_per_magnetic_atom": 23}, {"order": "Cr and Mn opposed to Fe (spins opposed in all of the Cr2–Fe pairs at 2.59 Å, none of the Cr2–Mn pairs at 2.61 Å and none of the Cr1–Mn pairs at 2.67 Å)", "energy_meV_per_magnetic_atom": 206}]}, "ground_state": {"method": "r²SCAN", "program": "dft", "energy_above_hull_meV_per_atom": 112}, "notes_on_the_results": {"notes": ["By their coarse meshes of k-points, the list's energies can be several meV off.", "The polarisation is averaged over about 0.1 eV, and is negative since it favours the minority spin.", "The crystal's relaxation moved far from the starting structure.", "Spins are opposed in all of the Cr2–Fe pairs at 2.59 Å and in all of the Cr2–Mn pairs at 2.61 Å.", "This is the lowest state found from 43 collinear starts. The list's distances and energies, per Cr or Mn or Fe atom, are from rougher runs with fewer k-points, on one structure close to the final one. With the two compared states relaxed and with the full k-points, this state lies 133 meV per Cr or Mn or Fe atom below the state that parallel spins led to. Some spins of a parallel start turned over by themselves, so there is no relaxed parallel state to compare with. The list leaves out further states, from −66 up."]}}